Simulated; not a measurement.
{"formula": "SnSbF5", "space_group": "Cc", "property": "lattice thermal conductivity", "of": {"temperature_K": 600}, "method": {"name": "the phonons' Boltzmann equation with three-phonon, four-phonon and isotope scattering, and wave-like tunnelling between branches, on forces from r²SCAN", "program": "The DFT code, phono3py 4.13 and FourPhonon 1.3, with our own scripts for the force constants", "known_error": "In our tests near 300 K, some in PBEsol, crystals that were too anharmonic for this method or had imaginary modes came out at 0.3 to 4 times the measured value."}, "notes": ["The crystal is taken as perfectly ordered, and any mixing of its elements on one kind of site, as in a solid solution, would usually lower the conductivity, and greatly if their masses differ widely.", "An element's sites are numbered in the order in which the structure lists them.", "Wavevectors q are in the reciprocal axes of the conventional cell.", "The values leave out spin–orbit coupling.", "The remaining notes are on the crystal's structure and ground state.", "The gap of a halide in r²SCAN is typically 25 to 35% too narrow, by our tests."], "caution": "Some of these results are doubtful; see the notes after them.", "values": {"conductivity_W_per_m_K": null}, "structure": {"cell": {"a": 7.699, "b": 6.917, "c": 9.104, "beta": 101.02}, "sites": [["Sn", "4a", 0, 0.0091, 0], ["Sb", "4a", -0.0103, 0.5242, 0.7882], ["F", "4a", 0.0809, 0.2272, 0.8633], ["F", "4a", -0.0393, 0.2125, 0.1642], ["F", "4a", 0.1152, 0.4486, 0.6352], ["F", "4a", 0.2395, 0.6439, 0.8765], ["F", "4a", 0.2755, 0.0657, 0.1148]], "relaxed_in": "r²SCAN", "starting_structure": "a calculated one from the Alexandria database"}, "ground_state": {"method": "r²SCAN", "program": "dft", "energy_above_hull_meV_per_atom": 33, "magnetic_order": "none"}, "notes_on_the_results": {"notes": ["The conductivity isn't settled, since at 600 K the calculated widths of its phonons are on average 38.7% of their frequencies, counting none as over 100%, and we trust this perturbation theory only up to 8%. Without four-phonon scattering, whose calculated rates are unsure once they are so high, the mean width would be 23.7%. The fitted force constants give no imaginary phonon.", "The solution itself came to 0.85 W/(m K), as a mean over directions. That and the figures below may be far off, and count as no values. In our tests, crystals that were too anharmonic mostly came out at 0.4 to 0.9 times their measured conductivities, but CuI at 4 times. The force constants were fitted to the forces in 142 randomly displaced supercells, with Born charges found by perturbation theory with r²SCAN.", "By direction, the solution came to 0.98 W/(m K) along a, 0.74 along b and 0.70 along c, and its principal values are 0.56, 0.74 and 1.23. The lowest lies 27° from c.", "The heat capacity is 2.36 MJ/(m³ K). In displacements as large as classical thermal motion's, the cubic forces are 30% of the harmonic ones. The strongest bonds set that figure, which says little of a loosely held atom. Over all the modes, most of which carry little heat, the phonons' widths are on average 38.7% of their frequencies, and would be 23.7% without four-phonon scattering. Four-phonon collisions make 42% of the scattering of those that carry the heat.", "Half of the heat is carried by phonons below 36 cm⁻¹, and nine tenths below 400, in a spectrum that reaches 613 and whose widest gap runs from 510 to 580. Half is carried by free paths of over 0.36 nm, in modes that hold 2.7% of the heat capacity. Half is carried by phonons that are faster than 1.4 km/s, and half by those that live longer than 0.36 ps. These medians follow whichever modes still carry the heat, so more scattering can raise them. Those figures are of the mean over directions. In the worst one, half of the heat is carried by modes that hold 1.5% of the heat capacity, and the carriers' velocities have a median component that way of 0.83 km/s, and their lifetimes a median of 0.17 ps. In the best, those are 1.3%, 1.3 km/s and 0.39 ps.", "By frequency, in steps of 50 cm⁻¹ from zero, the shares of the heat are 57, 10, 7, 5, 3, 2, 2, 4, 2 and 5%, with 2% above 500. By branch, counted from the lowest at each wavevector, the first 6 carry 15, 21, 15, 4, 3 and 1%, and the other 36 together 40%.", "These are the 8 modes with the largest shares of the heat on this mesh of 490 wavevectors, each with its number of equivalent wavevectors, its frequency, speed and lifetime, and their joint share: branch 3 at q = (0, 0, 1/5), ×2, 20 cm⁻¹, 3.5 km/s, 1.8 ps, 3.4%; branch 2 at q = (1/7, 0, −1/5), ×2, 10 cm⁻¹, 2.8 km/s, 2.9 ps, 3.1%; branch 2 at q = (1/7, 0, 0), ×2, 10 cm⁻¹, 1.5 km/s, 7.5 ps, 2.0%; branch 1 at q = (1/7, 0, 0), ×2, 7 cm⁻¹, 1.7 km/s, 4.5 ps, 1.6%; branch 3 at q = (1/7, 0, 0), ×2, 26 cm⁻¹, 4.0 km/s, 0.74 ps, 1.5%; branch 2 at q = (0, 1/7, 1/5), ×4, 17 cm⁻¹, 1.9 km/s, 1.5 ps, 1.4%; branch 3 at q = (0, 1/7, 0), ×2, 16 cm⁻¹, 2.2 km/s, 2.0 ps, 1.4%; branch 2 at q = (1/7, 1/7, 0), ×4, 17 cm⁻¹, 1.8 km/s, 1.8 ps, 1.4%. The modes nearest Γ also stand for the longer waves that the mesh misses, so their shares, and those of the lowest frequencies, depend on the mesh. The four-phonon rates are sampled at random, so the lifetime and share of a mode that is scattered mostly that way can be far off.", "It would be 11% higher without four-phonon scattering, the same with one isotope of each element, and the same by relaxation times, which treat every collision as resisting the flow. Tunnelling between modes gives 89% of it, or 0.75 W/(m K), which is left out of the shares of the heat above. In grains of 100 nm, whose walls scatter every phonon, it is 0.84 W/(m K), or 99% as much. That includes 0.75 W/(m K) of tunnelling, which was calculated again with the walls' scattering added to the modes' widths. Of the heat in those grains, tunnelling aside, half is carried below 37 cm⁻¹ and nine tenths below 401, and the lowest three branches carry 50%. With tunnelling, the conductivity within such a grain is 0.98 W/(m K) along a, 0.74 along b and 0.70 along c. Tunnelling isn't calculated again for the mean values without four-phonon scattering and with one isotope of each element, but is held at 0.75 W/(m K).", "By the fitted force constants, the lowest optical mode at Γ is 24 cm⁻¹, with 62% of its kinetic energy on F (17% on F2 and 15% on F3) and 37% on Sn; and the lowest mode of the waves that double the cell, at q = (0, 0, 1/2), is 23 cm⁻¹, with 41% of its kinetic energy on Sn, 37% on F and 23% on Sb. Under 40 cm⁻¹ the fit can be off by tens of cm⁻¹, and can hide a weak instability. A mode can be low because its atoms are heavy, so these shares needn't show which atom is held most loosely.", "At 600 K its phonons are strongly damped. Heat then also shifts their frequencies, which is left out, and can change the value by a third or more.", "A separate calculation of its harmonic spectrum, by frozen waves, found no imaginary mode at its own wavevectors.", "The remaining notes are on the crystal's structure and ground state.", "The crystal's relaxation moved far from the starting structure.", "The crystal lies 33 meV per atom above another structure of this formula, one built by analogy with a form of BaSbF₅, in space group Pbcm."]}, "run_times": {"this_property": ["Drawing of randomly displaced supercells: 2 s on 4 vCPUs (AMD EPYC).", "r²SCAN single point, 104 runs: from 5 s (56 atoms, 2×2×2 k-mesh) to 25 s (70 atoms, 2×2×2 k-mesh) on 16 vCPUs, summing to 19 min.", "r²SCAN single point, 42 runs: from 12 s (42 atoms, 4 k-points) to 24 s (42 atoms, 2×2×2 k-mesh) on 4 vCPUs (Intel Xeon), summing to 12 min.", "r²SCAN DFPT permittivity and Born charges with their ground state (14 atoms, 48 k-points, further k-points of its own for the field's response): 9 s on 16 vCPUs (AMD EPYC).", "phono3py and FourPhonon, phonon Boltzmann transport with three-phonon scattering and randomly sampled four-phonon processes, after a fit of force constants to given forces (14 atoms, 490 three-phonon q-points): 8.1 min on 16 vCPUs (AMD EPYC).", "Together these used 8.0 vCPU-hours."]}}